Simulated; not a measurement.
{"formula": "CuAlCl5", "space_group": "C2/c", "property": "band gap", "method": {"name": "HSE06, without phonons or spin–orbit coupling", "program": "dft", "known_error": "In our tests on 44 magnetic insulators of 3d metals, HSE06 missed the measured gap, mostly an edge of absorption, by 0.7 eV on average, and was usually too wide."}, "notes": ["Whether the gap is direct is judged in the zone of the magnetic cell, which is twice as large as the crystal's primitive cell and folds its bands.", "The remaining notes are on the crystal's structure and ground state.", "r²SCAN+rVV10 can choose the wrong magnetic order, or give one to a crystal that really has none."], "caution": "The crystal's structure or ground state is in some doubt; see the notes after the results.", "values": {"band_gap_eV": 2.44, "gap_type": "indirect", "least_direct_gap_eV": 2.51, "sizes_of_the_largest_moments_within_atomic_spheres_μB": {"Cu": 0.65}}, "structure": {"cell": {"a": 8.866, "b": 10.078, "c": 8.743, "beta": 119.27}, "sites": [["Cu", "4a", 0, 0, 0], ["Al", "4e", 0, 0.3873, 0.25], ["Cl", "4e", 0, 0.9303, 0.25], ["Cl", "8f", 0.0205, 0.2735, 0.4623], ["Cl", "8f", 0.2052, 0.4629, 0.8435]], "relaxed_in": "r²SCAN+rVV10", "starting_structure": "a calculated one from the Alexandria database"}, "ground_state": {"method": "r²SCAN+rVV10", "program": "dft", "energy_above_hull_meV_per_atom": 89, "band_gap_eV": 0.94, "magnetic_order": "antiferromagnetic"}, "notes_on_the_results": {"notes": ["The remaining notes are on the crystal's structure and ground state.", "The crystal's strongest bonds, judged by their lengths, formed layers before its relaxation, and now form a three-dimensional network."]}, "run_times": {"this_property": ["HSE06 single point with band energies (28 atoms, 12 k-points, bands at 9 k-points, spin-polarised): 34 s on 32 vCPUs (AMD EPYC)."]}}